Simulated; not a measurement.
{"formula": "Sr2Cu2SeSF2", "space_group": "P4mm", "property": "second-order optical susceptibility", "method": {"name": "r²SCAN perturbation theory to third order, for the electrons at low frequency with the ions held", "program": "The DFT code, with our own scripts for the figures over directions", "known_error": "In our tests on 17 crystals with gaps over 1.5 eV in r²SCAN, a main entry was typically 15% from the one measured with infrared light and at worst 3 times it, in NaNO₂, and small entries were far rougher."}, "notes": ["The response has local fields but no excitons, and keeps r²SCAN's own gap, which is about 1.9 eV on its k-mesh, though a mesh can miss the band edges.", "d is half of χ⁽²⁾, in Voigt's notation with x, y and z along a, b and c. Symmetry, and Kleinman's at low frequency, gives the entries that aren't listed, and all change sign in the inverted crystal.", "A powder's d is Kurtz and Perry's root mean square over orientations, which ignores phase matching. The largest d is a size, without its sign.", "Miller's ratio is the powder's d over the cube of the mean linear susceptibility.", "Copper's filled 3d levels lie too high in r²SCAN, which often makes the gap far too narrow, so the electrons' response may be several times too large.", "The remaining notes are on the crystal's structure and ground state.", "r²SCAN puts Cu's and Ag's filled d levels too high, so such a compound's gap is typically 0.6 to 1.1 eV too narrow, and can close."], "structure": {"cell": {"a": 3.991, "c": 8.773}, "sites": [["Sr", "1a", 0, 0, 0], ["Sr", "1b", 0.5, 0.5, 0.3293], ["Cu", "2c", 0.5, 0, 0.6815], ["Se", "1a", 0, 0, 0.5036], ["S", "1b", 0.5, 0.5, 0.8316], ["F", "2c", 0.5, 0, 0.164]], "relaxed_in": "r²SCAN", "starting_structure": "a calculated one from the Open Quantum Materials Database"}, "values": {"powder_d_pm_per_V": 0.31, "largest_d_with_pump_and_harmonic_polarised_alike_pm_per_V": 0.71, "light_polarised_for_that_d": "along c", "d_pm_per_V": {"d33": 0.71, "d31": 0.01}, "refractive_indices_for_light_polarised": {"across c": 2.374, "along c": 2.012}, "miller_ratio_pm_per_V": 0.004}, "ground_state": {"method": "r²SCAN", "program": "dft", "energy_above_hull_meV_per_atom": 2, "magnetic_order": "none"}, "run_times": {"this_property": ["r²SCAN DFPT Raman tensors and χ⁽²⁾ with their ground state (8 atoms, 108 k-points, 500-point k-mesh for the density and further k-points of its own for the field's response): 4.5 min on 16 vCPUs (Intel Xeon)."]}}